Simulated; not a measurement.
{"formula": "Sc3TiRu4", "space_group": "R-3m", "property": "optical response and colour of a metal", "method": {"name": "r²SCAN", "program": "dft", "known_error": "In our tests on 21 metals, its reflectance near 633 nm missed the measured one by 4 percentage points in the median, but by 19 to 28 in copper, TiN and AuAl₂, and in an earlier test by 38 in VN."}, "notes": ["The spectrum is that of independent particles, without local fields or spin–orbit coupling. The free electrons' damping isn't calculated, but taken as 0.1 eV. The transitions between bands are smeared by 0.1 eV, and their lifetimes, which would smooth peaks and dips, are left out.", "A reflectance is a flat surface's at normal incidence, and the colour is that of its mirror reflection in daylight. They and ε are means over polarisations. The film is free-standing and has that mean ε, and the sunlight is AM1.5G. The sphere is far smaller than the wavelength, and a value for a range is a mean over photon energy.", "The lowest plasmon is taken as the first energy at which ε₁ rises through zero with an ε₂ under 2, or under 5 if that zero is sharp. The strongest peak of energy loss can lie far higher. Over 8 eV ε₁ often grazes zero, so the plasmon can be many eV wide, and another zero could have counted. Its energy hasn't been tested against measurement."], "structure": {"cell": {"a": 4.465, "c": 21.895}, "sites": [["Sc", "3a", 0, 0, 0], ["Sc", "6c", 0, 0, 0.2495], ["Ti", "3b", 0, 0, 0.5], ["Ru", "6c", 0, 0, 0.1279], ["Ru", "6c", 0, 0, 0.3785]], "relaxed_in": "r²SCAN", "starting_structure": "a calculated one from the Alexandria database"}, "values": {"unscreened_plasma_energy_of_free_electrons_eV": 6.38, "polarisation_of_plasmon_and_onset": "none, as they are those of the mean ε", "lowest_plasmon_eV": 11.21, "interband_onset_eV": null, "reflectance_percent": {"450 nm": 49, "550 nm": 49, "633 nm": 45, "650 nm": 44}, "permittivity_at_633_nm": {"ε1": 10, "ε2": 16}, "interband_ε2": {"0.5 eV": 29, "0.75 eV": 16, "1 eV": 6.3, "1.25 eV": 3.6, "1.5 eV": 7.5, "2 eV": 17, "3 eV": 19, "5 eV": 15}, "colour_CIELAB": {"L*": 75, "a*": -2, "b*": -1, "C*": 3}, "sunlight_absorbed_by_an_opaque_piece_percent": 42, "daylight_through_a_10_nm_film_percent": 23, "width_of_hyperbolic_range_eV": 0.0, "absorption_of_a_small_sphere_in_water_um2_per_um3": {"400 to 700 nm": 11, "700 to 1350 nm": 9.1}, "mean_interband_ε2_from_800_to_2500_nm": 11}, "ground_state": {"method": "r²SCAN", "program": "dft", "energy_above_hull_meV_per_atom": 9, "magnetic_order": "none"}, "notes_on_the_results": {"notes": ["The free electrons' plasma energy is 6.38 eV (6.3 across c and 6.5 along c). The mean ε₁ first rises through zero at 1.45 eV, but with an ε₂ of 7.5 that is too damped to count as a plasmon. The lowest zero that is sharp, or has little loss, is the plasmon at 11.21 eV.", "Up to 8 eV, the mean ε₂ of the transitions between bands has a local peak of 20 at 3.6 eV. It is already over 1 at 0.3 eV, the lowest energy that is looked at, so no onset is given. A clear window, in which it stays under 1 just above the plasmon, is looked for only where the plasmon lies under 5 eV.", "Between 0.5 and 5 eV, a small sphere of it in water absorbs with its most prominent peak at 1.38 eV, where its cross-section for each volume is 25 μm² per μm³ and ε is −3.9 + 5.8i. By 5 eV that cross-section has risen further, to 35. The sphere's plasmon needs ε₁ near −3.5 and a small ε₂.", "From 3.70 eV to 4.09 eV, ε₁ is negative for one polarisation and positive for another. But to count as hyperbolic it has to be larger in size than ε₂ in both, and no such range is 0.05 eV wide. Within that stretch it comes nearest at 3.92 eV, where ε is −2.5 + 18i across c and 2.5 + 19i along c."]}, "run_times": {"this_property": ["r²SCAN single point with independent-particle optics (8 atoms, 500 k-points, 135 bands, k·p interpolation between the k-points): 2.1 min on 4 vCPUs (Intel Xeon)."]}}